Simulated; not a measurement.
{"formula": "Ti4Ru3Ir", "space_group": "Pmmm", "property": "Bader charges", "method": {"name": "r²SCAN, with Bader's analysis of the density", "program": "our DFT code", "known_error": "In our tests on over 100 crystals, our DFT code's and VASP's mean charges of an element differed by 0.01 e in the median, and by about 0.3 e at most, in perchlorates, where our DFT code's match a calculation with all the electrons."}, "notes": ["Sites are numbered by element in the order of the structure's list, and are given only where an element's atoms differ by 0.05 e or more.", "A Bader charge is not an oxidation state: in a salt it's usually smaller, and in an alloy it also counts how the atoms share the space.", "Our own script averages the atoms' charges, and gives any maximum of the density on a bond between two like atoms of a non-metal or metalloid to those atoms.", "Electrons between the atoms, as in an electride, count as an atom's unless the density has a maximum there.", "The values leave out spin–orbit coupling."], "structure": {"cell": {"a": 3.092, "b": 4.331, "c": 8.654}, "sites": [["Ti", "1a", 0, 0, 0], ["Ti", "1c", 0, 0, 0.5], ["Ti", "2r", 0, 0.5, 0.246], ["Ru", "1f", 0.5, 0.5, 0], ["Ru", "2s", 0.5, 0, 0.2513], ["Ir", "1h", 0.5, 0.5, 0.5]], "relaxed_in": "r²SCAN", "starting_structure": "a calculated one from the Alexandria database"}, "values": {"mean_charges_e": {"Ti": 1.48, "Ru": -1.37, "Ir": -1.78}, "charges_of_unlike_sites_e": {"Ti1": 1.44, "Ti2": 1.51, "Ti3": 1.47, "Ru1": -1.46, "Ru2": -1.33}, "mean_basin_volumes_Å3": {"Ti": 9.0, "Ru": 19.4, "Ir": 21.5}}, "ground_state": {"method": "r²SCAN", "program": "our DFT code", "energy_above_hull_meV_per_atom": 10, "magnetic_order": "none"}, "run_times": {"this_property": ["Our DFT code, r²SCAN single point with Bader charges (8 atoms, 704 k-points): 34 s on 4 vCPUs (AMD EPYC)."]}}